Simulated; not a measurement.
{"formula": "Mn2FeGe", "space_group": "F-43m", "property": "relaxed structure and formation energy", "method": {"name": "r²SCAN", "program": "dft", "known_error": "On magnetic metals in our tests, it missed measured formation enthalpies by 0.08 eV per atom and volumes by 2% on average. Its competing phases and elements may have used one too. Put on one zero, their energies agreed within 0.13 meV per atom in nine of ten, but about one magnetic run in fifty ended in another state."}, "notes": ["A learned potential took the relaxation's first steps, and DFT finished it. No distortion of lower symmetry was looked for, except any that an order of spins or orbitals brings, so the crystal may be unstable against one.", "The hull is built from a list of measured and predicted phases of these elements, in the same method. Most of those were relaxed by a learned potential and then loosely by DFT, which in a few left the potential's cell as it was.", "In our tests the cohesive energies of 22 transition metals missed by 0.4 eV per atom on average, and a compound carries its elements' errors in proportion.", "The states at the Fermi level are averaged over about 0.1 eV.", "A label such as Mn1 counts that element's sites, in the structure's order.", "The formation energy is relative to antiferromagnetic δ-Mn (lower in r²SCAN than its usual form), ferromagnetic bcc Fe and diamond Ge.", "r²SCAN puts the magnetic metals Cr, Fe and Co too low in energy beside many of their compounds, so one that has been made can seem unstable, most of all where that element is among its competing phases. In our tests, the formation energies of CoSb, Co₂P, Zr₂Co, HfCo₂, FeGe, FeSi and Cr₃Si lay about 0.1 to 0.2 eV per atom above measured ones, but those of Pt's alloys with Cr or Fe (CrPt₃, FePt, FePt₃ and Fe₃Pt) lay about as far below.", "r²SCAN can give a metal moments that are too large, or that the real one lacks, and can choose the wrong order.", "r²SCAN's large moments on Mn made several metals' volumes over 5% too large in our tests."], "caution": "Some of these results are doubtful; see the notes after them.", "structure": {"cell": {"a": 5.907}, "sites": [["Mn", "4a", 0, 0, 0], ["Mn", "4c", 0.25, 0.25, 0.25], ["Fe", "4b", 0.5, 0.5, 0.5], ["Ge", "4d", 0.75, 0.75, 0.75]], "relaxed_in": "r²SCAN", "before_relaxation": {"source": "a calculated one from the Open Quantum Materials Database", "space_group": "F-43m", "cell": {"a": 5.715}, "sites": [["Mn", "4a", 0, 0, 0], ["Mn", "4c", 0.25, 0.25, 0.25], ["Fe", "4b", 0.5, 0.5, 0.5], ["Ge", "4d", 0.75, 0.75, 0.75]]}}, "values": {"formation_energy_eV_per_atom": -0.052, "energy_above_hull_meV_per_atom": 88, "cohesive_energy_eV_per_atom": 3.8, "band_gap_eV": 0.0, "states_at_fermi_level_per_eV_per_atom": 0.59, "unenhanced_sommerfeld_coefficient_mJ_per_K2_per_mol_of_atoms": 1.38, "density_g_per_cm3": 7.68, "volume_Å3_per_atom": 12.88, "magnetic_order": "antiferromagnetic", "kind_of_order_is_decided_in_this_method": true, "net_moment_μB_per_formula_unit": 0.0, "dimensions_of_bonding": 3, "is_polar": false, "nearest_neighbours_Å": {"Mn–Fe": 2.56, "Mn–Ge": 2.56, "Mn–Mn": 2.56}, "neighbours": {"Mn1": "4 Mn at 2.56 Å, 4 Ge at 2.56 Å and 6 Fe at 2.95 Å", "Mn2": "4 Mn at 2.56 Å, 4 Fe at 2.56 Å and 6 Ge at 2.95 Å", "Fe": "10 Mn (4 at 2.56 and 6 at 2.95 Å) and 4 Ge at 2.56 Å", "Ge": "10 Mn (4 at 2.56 and 6 at 2.95 Å) and 4 Fe at 2.56 Å"}, "lowest_mixture_of_other_formulas": [{"formula": "Mn5Ge2", "space_group": "Ibam", "share_of_atoms": 0.636, "formation_energy_eV_per_atom": -0.169, "structure_is_from": "the Materials Project"}, {"formula": "Fe9Ge", "space_group": "C2/m", "share_of_atoms": 0.227, "formation_energy_eV_per_atom": -0.05, "structure_is_by_analogy": true}, {"formula": "MnFeGe", "space_group": "Pnma", "share_of_atoms": 0.136, "formation_energy_eV_per_atom": -0.157, "structure_is_by_analogy": true}], "energy_above_that_mixture_meV_per_atom": 88}, "notes_on_the_results": {"notes": ["In a separate calculation of its elastic constants at 0 K, a strain lowered the structure's energy, so it came out mechanically unstable. These values are for it undistorted.", "Another structure of this formula, one built by analogy with a form of Co₂FeGe, in space group Fm-3m, lies 25 meV per atom below the crystal. That structure has a formation energy of −0.077 eV per atom and 13.0 Å³ per atom, and is listed with 4 atoms in its primitive cell. On its own mesh of k-points, that structure's gap is zero in r²SCAN.", "The relaxed crystal is itself among the listed phases, one from OQMD.", "In its magnetic order, a distortion strains the crystal by up to 1.7% and shifts atoms by up to 0.03 Å, which is averaged out in the structure that is given."]}, "run_times": {"relaxation_and_ground_state": ["The learned potential PET-OMat, first guess at the structure, which DFT may not use (4 atoms): 14 s on 4 vCPUs (Intel Xeon).", "r²SCAN single point, 18 runs (spin-polarised): from 5 s (4 atoms, 1,024 k-points, light settings) to 28 s (8 atoms, 512 k-points, light settings) on 4 vCPUs (AMD EPYC), summing to 3.5 min.", "r²SCAN single point (8 atoms, 2,048 k-points, spin-polarised): 13 s on 16 vCPUs (AMD EPYC).", "r²SCAN relaxation, 2 runs (4 atoms, 9×9×9 k-mesh, spin-polarised): 7 s (6 steps) and 12 s (7 steps) on 4 vCPUs (AMD EPYC).", "r²SCAN relaxation, 5 runs (spin-polarised): from 8 s to 13 s (both of those: 4 atoms, 16×16×16 k-mesh, 5 steps) on 16 vCPUs (AMD EPYC), summing to 54 s.", "r²SCAN single point, 3 runs (4 atoms, spin-polarised, light settings): from 8 s (9×9×9 k-mesh) to 17 s (1,024 k-points) on 4 vCPUs (AMD EPYC), summing to 38 s.", "r²SCAN single point with band energies (8 atoms, 2,048 k-points, bands at 213 k-points, spin-polarised): 27 s on 16 vCPUs (AMD EPYC).", "Together these used 44 vCPU-minutes."]}}